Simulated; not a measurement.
{"formula": "Rh4SnGe3", "space_group": "Pm", "property": "orbital make-up of the electronic states", "method": {"name": "r²SCAN, with Löwdin's projections of the states", "program": "our DFT code", "known_error": "In our tests on 61 crystals, our DFT code and VASP agreed within 0.05 eV on a centre and 1 point on a share nine times in ten, but another choice of orbitals often changes a share by 10 to 60% of itself, and typically moves a centre by 0.1 eV, or by 0.3 for an early metal's d and 0.7 for a metal's p."}, "notes": ["Our DFT code projects the states on free atoms' orbitals, made orthogonal by Löwdin's method, and our own script averages over energy, so counts and shares are approximate.", "A shell's centre is the mean energy of the middle 80% of its filled states, over all its element's atoms, and its marks are the means around their 10% and 90% points. Its count includes its share of the bonds, so a formally empty shell has one too.", "Energies are from the Fermi level, and states are counted down to −12 eV, or −17 for Sn 5s, Sn 5p, Ge 4s and Ge 4p. A shell may have gaps between its marks, so its centre is a mean and needn't be a level. Weight in a distant band can pull a mark far out, and the centre too.", "Densities of states are of both spins, and are converged to about 5%, except beside narrow peaks and in dips. Those at the Fermi level are averaged over about 0.1 eV, so beside a steep edge they take in its tail.", "The rest of the states lies in shells that aren't named, such as most elements' outer s, or in no orbital, as between the atoms. Most metals' empty p shells aren't projected on, so their neighbours' counts and shares take in part of that weight.", "These states are calculated without spin–orbit coupling, which would split Sn 5p."], "values": {"filled_shells": {"Rh 4d": {"electrons_per_atom": 8.4, "centre_eV": -2.59, "lower_mark_eV": -4.9, "upper_mark_eV": -0.9}, "Sn 5s": {"electrons_per_atom": 1.3, "centre_eV": -7.74, "lower_mark_eV": -10.1, "upper_mark_eV": -3.1}, "Sn 5p": {"electrons_per_atom": 2.4, "centre_eV": -3.51, "lower_mark_eV": -7.4, "upper_mark_eV": -0.8}, "Ge 4s": {"electrons_per_atom": 1.4, "centre_eV": -8.91, "lower_mark_eV": -10.6, "upper_mark_eV": -4.3}, "Ge 4p": {"electrons_per_atom": 2.6, "centre_eV": -3.6, "lower_mark_eV": -6.6, "upper_mark_eV": -0.9}}, "states_at_the_fermi_level_per_eV_per_atom": 0.48, "mean_states_per_eV_per_atom_in_ranges_from_the_fermi_level": {"−1.5 to 0 eV": 0.86, "−0.3 to 0 eV": 0.56, "0 to 0.3 eV": 0.38, "0 to 1.5 eV": 0.3}, "shares_at_the_fermi_level_percent": {"Rh 4d": 53, "Ge 4p": 27, "Sn 5p": 9, "Ge 4s": 5, "Sn 5s": 2, "the rest": 5}, "states_at_the_fermi_level_per_eV_per_atom_of_its_element": {"Rh 4d": 0.51, "Sn 5s": 0.068, "Sn 5p": 0.36, "Ge 4s": 0.059, "Ge 4p": 0.34}}, "structure": {"cell": {"a": 5.709, "b": 3.486, "c": 6.467, "beta": 90.37}, "sites": [["Rh", "1a", 0, 0, 0], ["Rh", "1a", 0.4901, 0, 0.0752], ["Rh", "1b", 0.0102, 0.5, 0.6121], ["Rh", "1b", 0.4918, 0.5, 0.5133], ["Sn", "1a", 0.8049, 0, 0.3705], ["Ge", "1a", 0.3029, 0, 0.7249], ["Ge", "1b", 0.2027, 0.5, 0.2228], ["Ge", "1b", 0.6991, 0.5, 0.8727]], "relaxed_in": "r²SCAN", "starting_structure": "a calculated one from the Open Quantum Materials Database"}, "ground_state": {"method": "r²SCAN", "program": "our DFT code", "energy_above_hull_meV_per_atom": 46, "magnetic_order": "none"}, "notes_on_the_results": {"notes": ["Within 1.5 eV of the Fermi level the density of states, per eV and atom and averaged over about 0.1 eV, is highest (1.37) at −1.20 eV. Within 1.5 eV of the Fermi level it is lowest (0.16) at +0.65 eV."]}, "run_times": {"this_property": ["Our DFT code, r²SCAN single point with density of states (8 atoms, 360 k-points, 2,280-point k-mesh for the density of states): 58 s on 16 vCPUs (AMD EPYC)."]}}